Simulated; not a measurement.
{"formula": "HgMnF2", "space_group": "R-3m", "property": "electric field gradients and quadrupole couplings", "method": {"name": "r²SCAN+U+rVV10 (U = 1.7 eV on Mn)", "program": "dft", "known_error": "These runs use the DFT code's usual PAW data, as the ground state did."}, "notes": ["The gradients are for atoms at rest. Vzz is the tensor's principal value of largest size. A coupling is the size of eQVzz/h, for the isotope's tabulated quadrupole moment Q (Stone, IAEA, INDC(NDS)-0833, 2021).", "Spin–orbit coupling is left out, which can move the gradients at and beside Hg. In our tests it moved some heavy elements' by next to nothing, and Bi's in Bi₂Se₃ by over half.", "We haven't compared a gradient at Hg with measurement, so the known error doesn't cover it.", "The gradients are those of the magnetic state, whose order, uneven filling of the orbitals or slight distortion can give a site a gradient or an asymmetry that the structure's symmetry forbids. Where it makes a site's atoms differ, the largest is given. An NQR line leaves out the hyperfine field of that order, which would split it.", "The remaining notes are on the crystal's structure and ground state.", "r²SCAN+U+rVV10 can choose the wrong magnetic order, or give one to a crystal that really has none."], "caution": "Some of these results are doubtful; see the notes after them.", "values": {"sites": {"Hg": {"Vzz_1e21_V_per_m2": 16.2, "asymmetry": 0.0, "Vzz_axis": "along c (towards a neighbouring F)", "isotope": "201Hg", "quadrupole_coupling_size_MHz": 152, "highest_NQR_line_MHz": 75.9}, "Mn": {"Vzz_1e21_V_per_m2": 4.96, "asymmetry": 0.0, "isotope": "55Mn", "quadrupole_coupling_size_MHz": 39.6, "highest_NQR_line_MHz": 11.9}, "F": {"Vzz_1e21_V_per_m2": -3.43, "asymmetry": 0.0}}}, "structure": {"cell": {"a": 3.309, "c": 24.287}, "sites": [["Hg", "3a", 0, 0, 0], ["Mn", "3b", 0, 0, 0.5], ["F", "6c", 0, 0, 0.1279]], "relaxed_in": "r²SCAN+U+rVV10 (U = 1.7 eV on Mn)", "starting_structure": "a calculated one from the Alexandria database"}, "ground_state": {"method": "r²SCAN+U+rVV10", "program": "dft", "energy_above_hull_meV_per_atom": 156, "magnetic_order": "ferromagnetic", "kind_of_order_is_decided_in_this_method": false}, "notes_on_the_results": {"notes": ["At Mn and F, a coarser mesh of k-points may change the gradient by up to a quarter, or by 0.04 × 10²¹ V/m² where it is small.", "The remaining notes are on the crystal's structure and ground state.", "The crystal's strongest bonds, judged by their lengths, formed layers before its relaxation, and now form a three-dimensional network.", "The magnetic order is undecided, since the lowest states are too close to rank with confidence.", "The gap depends on the order: in r²SCAN+U+rVV10 and on the same k-points, another state, with opposed spins and no net moment, has a gap of 0.26 eV.", "The electrons with a U may settle in several states, and this is the lowest that a search found in this cell.", "The crystal comes out as a metal with its U, which suits insulators: a U favours moments, and an order of charges or orbitals that would open a gap can be missed."]}, "run_times": {"this_property": ["r²SCAN+U+rVV10 single point with electric field gradients (4 atoms, 15,125 k-points, spin-polarised): 6.0 min on 16 vCPUs (Intel Xeon).", "r²SCAN+U+rVV10 single point with electric field gradients on a coarser k-mesh as a check (4 atoms, 6,272 k-points, spin-polarised): 3.4 min on 4 vCPUs (Intel Xeon).", "Together these used 1.8 vCPU-hours."]}}